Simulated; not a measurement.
{"material": "amorphous SiO₂/largely crystalline HfO₂ with an oxide layer of 50% B and 50% In", "family": "dipole layers between amorphous silica and largely crystalline hafnia", "design": {"dopant": "B", "codopant": "In", "share": 50}, "added_cations_1e14_per_cm2": {"B": 3.63, "In": 3.63}, "method": "Learned potentials made this structure. NEP89 quenched the two films, and PET-MAD relaxed them, and then, with every mass set to 25 u, melted the middle of the stack at 5000 K, held it at 3200 K for 4.5 ps, cooled it to 1400 K in 9 ps and then to 100 K, and relaxed it. r²SCAN at 500 eV (PAW, Γ point, dipole correction) then relaxed it for up to 12 steps, towards 0.12 eV/Å. Atoms tagged 0 stayed where the potentials put them, and those tagged 2 moved as one body. The undoped stacks' and crystalline oxides' values were calculated beforehand in the DFT code, with the same PAW files. A threshold shift is the vacuum step of a blank, which is the same stack with a layer of HfO₂, less this stack's.", "check_against_measurements": "This method missed its check: for six elements, differences between mean shifts were 0.32 V off, where 0.25 was allowed and predicting no change gives 0.44. That supports a large change's direction, and not its size. The other quantities are unchecked. No measured shift was compared for B. No measured shift was compared for In.", "limits": "There is no silicon channel, gate metal or fixed charge, and the layer was put at the interface by hand. The potentials have no explicit long-range electrostatics. PET-MAD's energies favour large dipoles more than r²SCAN's do, so it probably exaggerates differences between layers. The slab's free faces can set its gap. The melt's height is fixed by an assumed volume for each oxide, which the added thickness mostly repeats.", "note": "This is one small glass. Its step scatters from glass to glass by 0.6 to 1.2 V, depending on the layer, so only the mean of many is a prediction. A state's shares are as the DFT code divides it among the atoms, and another division would give other shares.", "zero_of_the_shifts": "The blank only adds HfO₂ to HfO₂, which should shift nothing, yet its vacuum step lies 0.26 ± 0.05 V from that of the stack with no layer, for an unknown cause. So the zero of these shifts is unsure by about that much, and those from the blank were mostly more negative than the measured ones. This layer's mean shift is negative from the blank and positive from the stack with no layer, so the calculation doesn't show which way it moves a threshold.", "threshold_shift_of_all_cells_V": {"mean": -0.071, "standard_error": 0.074, "cells": 126, "mean_from_the_stack_with_no_layer": 0.189}, "r2SCAN": {"vacuum_step_hafnia_less_silica_eV": -4.183, "slab_gap_eV": 1.977, "highest_filled_state_shares": {"Si": 0.03, "O": 0.96, "Hf": 0.0, "B": 0.0, "In": 0.01}, "lowest_empty_state_shares": {"Si": 0.02, "O": 0.52, "Hf": 0.17, "B": 0.01, "In": 0.29}, "threshold_shift_V": 1.878, "largest_force_left_eV_per_angstrom": 0.12, "dopants": {"B": {"effective_coordination_number": 2.98, "oxygen_bond_angstrom": 1.368, "share_of_its_oxygens_on_Si": 0.4, "share_of_its_oxygens_on_Hf": 0.4}, "In": {"effective_coordination_number": 4.62, "oxygen_bond_angstrom": 2.114, "share_of_its_oxygens_on_Si": 0.53, "share_of_its_oxygens_on_Hf": 0.47}}, "Si_O_Si_bridges": 38, "oxygens_on_one_Si": 20, "O_O_bonds": 0}, "structure_from_the_learned_potentials": {"cell_angstrom": [10.5, 10.5, 29.0], "elements": "Si O Si Si Si O O Si O O Si O O O O O Si O Si O O O O Si O Si Si O O O O Si O O O Si Si Si O O O Si Si Si Si O Si O O O O O O Si O O Si O O O O O O O O O Si O O Si O O Hf Hf O O O O Hf O Hf O O O O O O O Hf O O O O Hf Hf O O O Hf Hf O O Hf Hf O O O Hf O O O O O O O Hf Hf O Hf O O O O O O O O Hf O Hf O Hf Hf O O Hf O Hf O Hf O Hf Hf O O O O O O B In O B O O B O In In O O O In B", "tags": "00010100000110000111010101100011010000111011011010101100001101001110101121222121112211121121222212212221221122112221221111221112121121122122111111111111111111111111", "positions_angstrom": [[4.517, 4.554, 6.228], [3.075, 4.313, 6.921], [4.161, 9.939, 6.245], [9.007, 7.744, 15.182], [8.043, 7.101, 6.311], [4.033, 0.629, 10.31], [4.951, 3.144, 5.572], [3.866, 0.668, 8.726], [1.1, 3.578, 8.588], [8.564, 9.489, 8.677], [5.426, 1.963, 6.588], [9.663, 9.775, 11.009], [9.456, 1.617, 12.101], [9.339, 2.092, 8.316], [1.422, 2.11, 6.481], [8.844, 5.83, 5.714], [1.598, 0.598, 7.061], [8.501, 8.4, 13.818], [2.935, 0.764, 11.531], [7.706, 8.072, 10.623], [9.036, 8.365, 6.373], [1.352, 0.714, 11.139], [6.899, 2.22, 7.154], [2.943, 6.309, 14.597], [2.257, 0.732, 8.54], [5.119, 6.297, 11.188], [9.031, 8.678, 10.001], [7.51, 6.721, 7.808], [4.508, 1.939, 7.942], [8.569, 0.456, 6.419], [1.482, 5.525, 10.762], [0.575, 6.861, 10.986], [5.689, 4.797, 7.335], [4.114, 5.074, 11.523], [2.621, 10.382, 6.026], [6.006, 6.187, 8.107], [9.541, 4.578, 6.43], [8.461, 1.982, 6.935], [4.276, 7.711, 11.227], [5.713, 6.075, 9.677], [10.19, 7.52, 9.749], [9.264, 9.726, 7.209], [3.313, 3.445, 15.115], [9.715, 3.222, 12.057], [1.624, 3.633, 7.035], [0.251, 10.345, 13.401], [10.47, 0.322, 11.892], [5.227, 0.574, 5.774], [6.227, 6.274, 12.36], [0.638, 4.596, 6.17], [8.482, 3.961, 12.842], [5.017, 7.252, 7.386], [9.952, 8.897, 15.856], [3.031, 8.3, 12.071], [9.304, 4.631, 8.063], [4.519, 5.859, 5.237], [5.155, 7.275, 5.76], [0.322, 10.137, 7.254], [9.793, 6.34, 15.196], [3.237, 9.895, 12.405], [6.736, 7.377, 5.376], [2.023, 0.086, 16.856], [4.384, 8.617, 5.339], [4.37, 9.854, 7.885], [10.063, 6.512, 12.193], [9.658, 3.641, 10.486], [1.383, 1.515, 16.352], [8.979, 3.137, 5.913], [1.626, 8.09, 11.325], [10.008, 3.449, 8.948], [3.139, 2.277, 12.075], [10.339, 1.273, 16.06], [3.688, 2.882, 22.243], [1.918, 1.487, 19.614], [8.932, 1.471, 21.757], [3.69, 1.509, 23.717], [1.941, 3.999, 21.94], [4.347, 6.431, 15.361], [0.19, 2.885, 22.238], [7.546, 0.058, 19.057], [5.633, 0.786, 19.66], [3.707, 7.916, 20.177], [5.437, 1.471, 21.757], [3.686, 6.769, 23.688], [0.237, 0.234, 19.214], [9.0, 8.269, 18.215], [5.444, 9.378, 18.857], [1.943, 9.256, 21.929], [5.322, 6.804, 19.594], [7.488, 10.349, 15.998], [7.189, 4.33, 23.761], [0.168, 2.732, 20.087], [3.685, 4.327, 23.763], [0.192, 8.139, 22.209], [5.437, 5.477, 23.327], [8.937, 3.996, 21.946], [6.012, 4.374, 17.008], [3.695, 9.565, 23.747], [8.942, 0.215, 23.335], [10.435, 3.944, 18.214], [5.437, 3.997, 21.951], [0.191, 4.33, 23.756], [7.192, 8.136, 22.213], [2.418, 4.164, 11.918], [0.188, 6.769, 23.681], [5.434, 6.724, 21.735], [3.364, 2.949, 19.969], [7.164, 3.666, 18.485], [5.446, 9.254, 21.932], [1.941, 6.729, 21.731], [2.074, 8.193, 18.016], [3.366, 4.012, 16.613], [7.186, 1.511, 23.718], [0.193, 9.567, 23.747], [0.191, 1.51, 23.708], [9.108, 6.836, 19.591], [3.693, 8.137, 22.21], [7.186, 6.77, 23.689], [7.07, 8.857, 17.67], [0.235, 7.949, 20.14], [3.55, 0.396, 19.335], [0.493, 5.567, 19.241], [8.933, 6.726, 21.732], [7.195, 9.566, 23.752], [7.243, 2.44, 20.17], [5.901, 7.112, 17.704], [0.316, 4.659, 16.446], [1.94, 5.477, 23.32], [8.881, 2.559, 18.109], [7.186, 2.883, 22.244], [7.215, 7.61, 20.036], [6.174, 6.001, 15.881], [8.938, 5.477, 23.322], [1.45, 2.442, 17.788], [5.826, 4.827, 19.502], [5.444, 0.215, 23.336], [1.945, 1.473, 21.755], [9.029, 1.265, 19.66], [8.941, 9.254, 21.93], [1.944, 0.215, 23.333], [4.804, 3.148, 14.559], [1.99, 6.924, 19.586], [4.205, 3.939, 18.382], [3.499, 5.727, 18.926], [1.642, 6.429, 15.551], [8.596, 5.107, 18.587], [2.821, 4.681, 14.066], [2.279, 2.2, 15.184], [5.374, 9.536, 16.34], [6.138, 10.495, 15.711], [8.101, 6.975, 12.257], [2.904, 7.39, 13.441], [5.837, 2.262, 14.597], [7.101, 2.607, 14.223], [7.62, 7.49, 16.047], [7.602, 3.881, 13.873], [5.498, 2.209, 18.302], [0.344, 9.304, 17.656], [9.274, 0.08, 14.713], [0.624, 3.605, 12.681], [5.553, 0.98, 15.0], [7.251, 4.974, 14.582], [3.676, 9.507, 17.656], [0.431, 5.793, 15.7]]}, "structure_after_r2SCAN": {"cell_angstrom": [10.5, 10.5, 29.0], "elements": "Si O Si Si Si O O Si O O Si O O O O O Si O Si O O O O Si O Si Si O O O O Si O O O Si Si Si O O O Si Si Si Si O Si O O O O O O Si O O Si O O O O O O O O O Si O O Si O O Hf Hf O O O O Hf O Hf O O O O O O O Hf O O O O Hf Hf O O O Hf Hf O O Hf Hf O O O Hf O O O O O O O Hf Hf O Hf O O O O O O O O Hf O Hf O Hf Hf O O Hf O Hf O Hf O Hf Hf O O O O O O B In O B O O B O In In O O O In B", "tags": "00010100000110000111010101100011010000111011011010101100001101001110101121222121112211121121222212212221221122112221221111221112121121122122111111111111111111111111", "positions_angstrom": [[4.517, 4.554, 6.228], [3.075, 4.313, 6.921], [4.161, 9.939, 6.245], [9.304, 7.58, 15.255], [8.043, 7.101, 6.311], [4.085, 0.634, 10.309], [4.951, 3.144, 5.572], [3.866, 0.668, 8.726], [1.1, 3.578, 8.588], [8.564, 9.489, 8.677], [5.426, 1.963, 6.588], [9.772, 9.966, 10.926], [9.634, 1.703, 12.26], [9.339, 2.092, 8.316], [1.422, 2.11, 6.481], [8.844, 5.83, 5.714], [1.598, 0.598, 7.061], [8.685, 8.277, 13.96], [3.067, 0.818, 11.572], [7.858, 8.185, 10.772], [9.036, 8.365, 6.373], [1.483, 0.817, 11.197], [6.899, 2.22, 7.154], [3.171, 6.306, 14.644], [2.257, 0.732, 8.54], [5.273, 6.35, 11.232], [9.124, 8.778, 10.024], [7.51, 6.721, 7.808], [4.508, 1.939, 7.942], [8.569, 0.456, 6.419], [1.595, 5.571, 10.721], [0.738, 6.935, 10.99], [5.689, 4.797, 7.335], [4.205, 5.193, 11.63], [2.621, 10.382, 6.026], [6.006, 6.187, 8.107], [9.541, 4.578, 6.43], [8.461, 1.982, 6.935], [4.5, 7.799, 11.368], [5.75, 6.1, 9.695], [10.31, 7.632, 9.813], [9.264, 9.726, 7.209], [3.557, 3.425, 15.132], [9.861, 3.303, 12.093], [1.624, 3.633, 7.035], [0.408, 10.283, 13.358], [10.591, 0.406, 11.898], [5.227, 0.574, 5.774], [6.429, 6.22, 12.346], [0.638, 4.596, 6.17], [8.635, 4.082, 12.867], [5.017, 7.252, 7.386], [10.325, 8.699, 15.87], [3.203, 8.356, 12.146], [9.304, 4.631, 8.063], [4.519, 5.859, 5.237], [5.155, 7.275, 5.76], [0.322, 10.137, 7.254], [10.048, 6.155, 15.225], [3.358, 9.961, 12.48], [6.736, 7.377, 5.376], [2.612, 0.187, 17.118], [4.384, 8.617, 5.339], [4.37, 9.854, 7.885], [10.275, 6.591, 12.244], [9.727, 3.634, 10.512], [1.782, 1.461, 16.505], [8.979, 3.137, 5.913], [1.829, 8.119, 11.354], [10.008, 3.449, 8.948], [3.292, 2.341, 12.1], [10.804, 0.835, 16.308], [4.09, 2.836, 22.344], [2.324, 1.427, 19.685], [9.333, 1.425, 21.858], [4.092, 1.463, 23.818], [2.343, 3.953, 22.041], [4.576, 6.444, 15.425], [0.591, 2.839, 22.339], [7.966, 0.047, 19.158], [6.039, 0.798, 19.765], [4.106, 7.879, 20.267], [5.838, 1.425, 21.858], [4.088, 6.723, 23.789], [0.632, 0.206, 19.317], [9.422, 8.276, 18.315], [5.874, 9.406, 18.987], [2.345, 9.21, 22.03], [5.704, 6.713, 19.696], [7.877, 10.328, 16.123], [7.59, 4.284, 23.862], [0.57, 2.705, 20.206], [4.087, 4.281, 23.864], [0.593, 8.093, 22.31], [5.838, 5.431, 23.428], [9.339, 3.95, 22.047], [6.352, 4.409, 17.11], [4.096, 9.519, 23.848], [9.343, 0.169, 23.436], [10.802, 3.939, 18.352], [5.838, 3.951, 22.052], [0.592, 4.284, 23.856], [7.593, 8.09, 22.314], [2.543, 4.224, 11.876], [0.59, 6.723, 23.782], [5.836, 6.678, 21.836], [3.745, 2.92, 20.038], [7.536, 3.642, 18.55], [5.848, 9.208, 22.033], [2.342, 6.683, 21.832], [2.411, 8.214, 18.109], [3.72, 3.93, 16.656], [7.588, 1.465, 23.819], [0.594, 9.521, 23.848], [0.592, 1.464, 23.809], [9.518, 6.839, 19.674], [4.094, 8.091, 22.311], [7.588, 6.724, 23.79], [7.466, 8.839, 17.791], [0.636, 7.924, 20.271], [3.98, 0.352, 19.568], [0.878, 5.579, 19.329], [9.334, 6.68, 21.832], [7.597, 9.52, 23.853], [7.641, 2.432, 20.265], [6.153, 7.156, 17.818], [0.624, 4.581, 16.558], [2.342, 5.431, 23.42], [9.268, 2.535, 18.193], [7.588, 2.837, 22.345], [7.606, 7.562, 20.12], [6.407, 6.044, 15.97], [9.34, 5.431, 23.422], [1.78, 2.441, 17.892], [6.193, 4.762, 19.596], [5.845, 0.169, 23.437], [2.346, 1.427, 21.856], [9.438, 1.244, 19.743], [9.343, 9.208, 22.03], [2.346, 0.169, 23.434], [5.01, 3.041, 14.553], [2.375, 6.934, 19.65], [4.563, 3.906, 18.423], [3.868, 5.687, 19.01], [1.891, 6.376, 15.643], [8.971, 5.075, 18.742], [3.052, 4.676, 14.132], [2.465, 2.215, 15.251], [5.774, 9.512, 16.466], [6.516, 10.481, 15.834], [8.294, 6.938, 12.275], [3.064, 7.431, 13.53], [6.111, 2.245, 14.658], [7.348, 2.673, 14.296], [7.979, 7.392, 16.243], [7.782, 3.953, 13.908], [5.892, 2.188, 18.378], [0.712, 9.39, 17.598], [9.558, -0.119, 14.77], [0.767, 3.726, 12.713], [5.924, 0.968, 15.136], [7.41, 5.038, 14.634], [4.111, 9.425, 17.846], [0.708, 5.695, 15.77]]}, "run_times": ["melt and quench of 2 cells with the learned potential PET-MAD, 64 runs (164 atoms): 2,041 to 6,182 s each on 4 vCPUs (AMD EPYC, Intel Xeon).", "r²SCAN relaxation, 128 runs (164 atoms): 115 to 1,090 s each on 16 vCPUs (AMD EPYC, Intel Xeon).", "HSE06 single point, 4 runs (164 atoms): 442 to 849 s each on 16 vCPUs (AMD EPYC, Intel Xeon)."]}